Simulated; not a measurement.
{"series": "A free film of cubic (Fm-3m) ZrO2 with (111) faces, 5 layers of cations thick, at its crystal's own lattice, with n × (H2O taken up) on each face of the cell", "what_changes": "the number n", "about": "These values are gathered from the members' own records, and the series may have further members that aren't given here. A pair of members is compared in the methods that have both. The methods disagree on it if two put it in opposite orders, each by more than any stated margin, and it's otherwise too close to tell if one is within that margin. Signs are counted likewise. A percentage is null where the mean size is within the margin. Agreement between methods doesn't show that they're right.", "quantities": [{"quantity": "the film's energy over the compound's usual crystal, against free H2O at 0 K, in meV per cation", "methods_and_checks": ["Single points, in VASP unless another code is named, on r²SCAN+rVV10 structures that the learned potential PET-MAD searched, at 0 K with static nuclei. One-shot HSE06 is HSE06's energy and levels on r²SCAN+rVV10's orbitals, without self-consistency. r²SCAN+rVV10's adsorption energies of water, with no vibrations, against 10 heats measured on oxides' powders: 39% off on average (our mark is 25%), and 10 are too large in size; the changes between them are 59% off (mark 50%), and 26 of 33 go the right way. This missed our marks. r²SCAN+rVV10's adsorption energies of water and ammonia, with no vibrations, against 6 from thermal desorption off single faces of TiO2 and MgO: 24% off on average (our mark is 25%), and 5 are too large in size; the changes between them are 40% off (mark 50%), and 6 of 6 go the right way. This met our marks. r²SCAN+rVV10's surface energies with water, against 7 measured on powders: 62% off on average (our mark is 25%), and 0 are too large in size; the changes between them are 92% off (mark 50%), and 13 of 17 go the right way. This missed our marks. A search with twice the effort, from another seed, found a lower form, by over 0.02 J/m², in 3 of 34 films with an ending or moved ions that keep their phase. The largest gain was 0.09 J/m², or 8% of their mean surface energy. The records give the forms so found, but a film with no such start may have missed as much."], "members": [{"member": "n = 2", "note": "It has left its phase, as it was cut, and its middle fits the tetragonal (P4₂/nmc) crystal.", "r²SCAN+rVV10": 169.3, "r²SCAN": 143.7, "PBEsol": 148.1, "LDA": 131.9, "one-shot HSE06": 162.2}, {"member": "n = 4", "note": "It has left its phase, as it was cut, and its middle fits the tetragonal (P4₂/nmc) crystal.", "r²SCAN+rVV10": -22.1, "r²SCAN": -11.6, "PBEsol": -18.2, "LDA": -130.8, "one-shot HSE06": 42.9}], "agreement": {"margin": 3.0, "all methods": {"on_each_member's_sign": {"agree": 1, "disagree": 1}, "on_each_pair's_order": {"agree": 1, "disagree": 0}}, "r²SCAN against r²SCAN+rVV10": {"on_each_member's_sign": {"agree": 2, "disagree": 0}, "on_each_pair's_order": {"agree": 1, "disagree": 0}, "mean_difference": -7.55, "mean_absolute_difference_as_percent_of_the_mean_size": 18.9, "mean_absolute_difference_in_changes_between_members_as_percent_of_their_mean_size": 18.9}, "PBEsol against r²SCAN+rVV10": {"on_each_member's_sign": {"agree": 2, "disagree": 0}, "on_each_pair's_order": {"agree": 1, "disagree": 0}, "mean_difference": -8.65, "mean_absolute_difference_as_percent_of_the_mean_size": 13.1, "mean_absolute_difference_in_changes_between_members_as_percent_of_their_mean_size": 13.1}, "LDA against r²SCAN+rVV10": {"on_each_member's_sign": {"agree": 2, "disagree": 0}, "on_each_pair's_order": {"agree": 1, "disagree": 0}, "mean_difference": -73.1, "mean_absolute_difference_as_percent_of_the_mean_size": 76.3, "mean_absolute_difference_in_changes_between_members_as_percent_of_their_mean_size": 37.3}, "one-shot HSE06 against r²SCAN+rVV10": {"on_each_member's_sign": {"agree": 1, "disagree": 1}, "on_each_pair's_order": {"agree": 1, "disagree": 0}, "mean_difference": 28.9, "mean_absolute_difference_as_percent_of_the_mean_size": 37.7, "mean_absolute_difference_in_changes_between_members_as_percent_of_their_mean_size": 37.7}}}, {"quantity": "the film's gap, in eV", "methods_and_checks": ["Single points, in VASP unless another code is named, on r²SCAN+rVV10 structures that the learned potential PET-MAD searched, at 0 K with static nuclei. One-shot HSE06 is HSE06's energy and levels on r²SCAN+rVV10's orbitals, without self-consistency. The crystals' ionisation energies in HSE06, one-shot or self-consistent, against 9 from photoemission on oxides and GaN: 7% off on average (our mark is 10%), and 3 are too large in size; the changes between them are 71% off (mark 50%), and 24 of 27 go the right way. This missed our marks. A search with twice the effort, from another seed, found a lower form, by over 0.02 J/m², in 3 of 34 films with an ending or moved ions that keep their phase. The largest gain was 0.09 J/m², or 8% of their mean surface energy. The records give the forms so found, but a film with no such start may have missed as much. With hydrogen on the faces, the levels depend on which of several nearly tied arrangements is lowest. In 33 of our first 94 watered films with several forms, those within 0.1 eV of each other differed by over 0.5 eV in the vacuum's step, and by up to 1.9 eV, or 30% of an ionisation energy. One-shot gaps are wider than self-consistent ones by 10% in TiO2, 32% in CeO2, and within 5% of them in our other compounds that had both."], "members": [{"member": "n = 2", "note": "It has left its phase, as it was cut, and its middle fits the tetragonal (P4₂/nmc) crystal.", "r²SCAN+rVV10": 4.7, "one-shot HSE06": 6.0}, {"member": "n = 4", "note": "It has left its phase, as it was cut, and its middle fits the tetragonal (P4₂/nmc) crystal.", "r²SCAN+rVV10": 4.76, "one-shot HSE06": 5.82}], "agreement": {"margin": 0.05, "one-shot HSE06 against r²SCAN+rVV10": {"on_each_member's_sign": {"agree": 2, "disagree": 0}, "on_each_pair's_order": {"agree": 0, "disagree": 1}, "mean_difference": 1.18, "mean_absolute_difference_as_percent_of_the_mean_size": 24.9, "mean_absolute_difference_in_changes_between_members_as_percent_of_their_mean_size": 400.0}}}, {"quantity": "the energy of the change from the bare film, against free H2O at 0 K, in eV for each (H2O taken up)", "methods_and_checks": ["Single points, in VASP unless another code is named, on r²SCAN+rVV10 structures that the learned potential PET-MAD searched, at 0 K with static nuclei. One-shot HSE06 is HSE06's energy and levels on r²SCAN+rVV10's orbitals, without self-consistency. r²SCAN+rVV10's adsorption energies of water, with no vibrations, against 10 heats measured on oxides' powders: 39% off on average (our mark is 25%), and 10 are too large in size; the changes between them are 59% off (mark 50%), and 26 of 33 go the right way. This missed our marks. r²SCAN+rVV10's adsorption energies of water and ammonia, with no vibrations, against 6 from thermal desorption off single faces of TiO2 and MgO: 24% off on average (our mark is 25%), and 5 are too large in size; the changes between them are 40% off (mark 50%), and 6 of 6 go the right way. This met our marks. r²SCAN+rVV10's surface energies with water, against 7 measured on powders: 62% off on average (our mark is 25%), and 0 are too large in size; the changes between them are 92% off (mark 50%), and 13 of 17 go the right way. This missed our marks. A search with twice the effort, from another seed, found a lower form, by over 0.02 J/m², in 3 of 34 films with an ending or moved ions that keep their phase. The largest gain was 0.09 J/m², or 8% of their mean surface energy. The records give the forms so found, but a film with no such start may have missed as much."], "members": [{"member": "n = 2", "note": "It has left its phase, as it was cut, and its middle fits the tetragonal (P4₂/nmc) crystal.", "r²SCAN+rVV10": -1.62, "r²SCAN": -1.567, "PBEsol": -1.4, "LDA": -1.577, "one-shot HSE06": -1.409}, {"member": "n = 4", "note": "It has left its phase, as it was cut, and its middle fits the tetragonal (P4₂/nmc) crystal.", "r²SCAN+rVV10": -1.288, "r²SCAN": -1.172, "PBEsol": -1.115, "LDA": -1.445, "one-shot HSE06": -1.003}], "agreement": {"margin": 0.03, "all methods": {"on_each_member's_sign": {"agree": 2, "disagree": 0}, "on_each_pair's_order": {"agree": 1, "disagree": 0}}, "r²SCAN against r²SCAN+rVV10": {"on_each_member's_sign": {"agree": 2, "disagree": 0}, "on_each_pair's_order": {"agree": 1, "disagree": 0}, "mean_difference": 0.0845, "mean_absolute_difference_as_percent_of_the_mean_size": 5.8, "mean_absolute_difference_in_changes_between_members_as_percent_of_their_mean_size": 19.0}, "PBEsol against r²SCAN+rVV10": {"on_each_member's_sign": {"agree": 2, "disagree": 0}, "on_each_pair's_order": {"agree": 1, "disagree": 0}, "mean_difference": 0.197, "mean_absolute_difference_as_percent_of_the_mean_size": 13.5, "mean_absolute_difference_in_changes_between_members_as_percent_of_their_mean_size": 14.2}, "LDA against r²SCAN+rVV10": {"on_each_member's_sign": {"agree": 2, "disagree": 0}, "on_each_pair's_order": {"agree": 1, "disagree": 0}, "mean_difference": -0.057, "mean_absolute_difference_as_percent_of_the_mean_size": 6.9, "mean_absolute_difference_in_changes_between_members_as_percent_of_their_mean_size": 60.2}, "one-shot HSE06 against r²SCAN+rVV10": {"on_each_member's_sign": {"agree": 2, "disagree": 0}, "on_each_pair's_order": {"agree": 1, "disagree": 0}, "mean_difference": 0.248, "mean_absolute_difference_as_percent_of_the_mean_size": 17.1, "mean_absolute_difference_in_changes_between_members_as_percent_of_their_mean_size": 22.3}}}]}